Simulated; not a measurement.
{"material": "ZrO2 with Zn on 3.12% of the cation sites and Mo on 3.12% of the cation sites, stress-free", "wanted": "its permittivity, stiffness and piezoelectric constants", "series": ["Fluorite oxides with 1 Zn on cation sites and 1 Mo on cation sites, in a cell of 32 formula units, stress-free: the host changes", "ZrO2 with 1 X on cation sites and 1 Mo on cation sites, in a cell of 32 formula units, stress-free: the element X changes", "ZrO2 with n Zn on cation sites and n Mo on cation sites, in a cell of 32 formula units, stress-free: the number n changes"], "method": "Plane-wave PAW DFT in our DFT code, at 0 K, in a neutral periodic cell of 32 formula units, Zr30ZnMoO64, with a smooth cutoff centred at 570 eV (510 in HSE06). Structures were searched with the learned potential PET-MAD, and relaxed on the forces of r²SCAN+rVV10. The cations are in one fixed quasi-random arrangement. The search for the tetragonal phase leans against forms in which Hf and Zr lose their eighth bond, so such a form can lie lower. The cell's edges are relaxed and its angles held, but for the monoclinic one. Values in r²SCAN, PBEsol, LDA and HSE06 are each relaxed again in that functional, on its own lattice. Gaps are between the last filled and the first empty level on four k-points that include Γ, after a search for lower electronic states. Optical permittivities and Born charges are by perturbation theory, on k-points that our DFT code refines. The ions' harmonic response, the stiffness and the Berry phases are by finite differences on the k-point (¼, ¼, ¼), and in HSE06 on those four points.", "definitions": "Permittivities are relative and at fixed strain, stiffnesses are at fixed field, and piezoelectric constants are the proper ones. All are those of one domain, with no part from moving walls, hopping defects or a change of phase. Axes 1, 2 and 3 are x, y and z, which lie along or near each cell's a, b and c. In the polar phase a is the long axis, and c points along the polarisation as counted from the fluorite structure. The tetragonal phase has a cell like the fluorite's, and its fourfold axis is that of its largest shift, which is usually a. d33f is along c, with the plane across it clamped. A mean is a third of the trace. The effective polar frequency is that at which one vibration with all the Born charges' strength would give the ions' part of the permittivity. The shifts are means along axis 3, for a field or a strain along it, and linearity is tested only there. Coordinations are Hoppe's effective ones.", "known_errors": ["Mean errors of r²SCAN+rVV10 against measurements at room temperature, with marks that were set beforehand: monoclinic and polar fluorites' static permittivity, 17% on 4 values (mark 25%); bulk yttria-stabilised zirconia's static permittivity, 21% on 4 values (mark 20%) and 44% on 1 change with doping, which misses; doped tetragonal and cubic films' static permittivity, 41% on 6 values (mark 25%), which misses; yttria-stabilised zirconia's optical permittivity, 9% on 1 value (mark 10%).", "For HfO2 and its alloys alone, the sizes were off by these amounts: static permittivity −31 to +145% (8 values).", "For ZrO2 and its alloys alone, the sizes were off by these amounts: static permittivity −11 to +27% (6 values); optical permittivity +9% (1 value).", "Laboratories differ by up to about half on these permittivities. Stiffnesses, piezoelectric constants, strained films and uncompensated vacancies weren't checked against measurements.", "Against denser k-meshes, in one or two doped cells, the semilocal permittivities, stiffnesses and e33 moved by 0.2% at most, and the shears' e by under 2%, but the one k-point splits tetragonal HfO2's two equal principal values by up to 6%.", "In 16 polar cells VASP, along our DFT code's patterns of shifts, differed on average by 2.9% in the ions' part of ε33, 3.7% in e33 and 0.6% in C33.", "In 3 doped hafnias, the standard deviation between two or three quasi-random arrangements was 0 to 2% in the monoclinic phase's mean static permittivity, 1 to 5% in the polar one's, 18 to 39% in the tetragonal one's and 7 to 43% in e33.", "In 5 doped zirconias, the standard deviation between two or three quasi-random arrangements was 0 to 1% in the monoclinic phase's mean static permittivity, 1 to 10% in the polar one's, 2 to 7% in the tetragonal one's and 3 to 32% in e33."], "phases": {"polar orthorhombic (Pca2₁)": {"mean_static_permittivity": {"r²SCAN+rVV10": 27.0, "r²SCAN": 28.9, "PBEsol": 28.4, "LDA": 26.1, "HSE06": 27.1}, "static_permittivity_11_22_33": {"r²SCAN+rVV10": [22.5, 28.6, 30.0], "r²SCAN": [22.9, 30.6, 33.1], "PBEsol": [23.9, 30.7, 30.6], "LDA": [22.4, 28.3, 27.6], "HSE06": [21.7, 29.0, 30.5]}, "mean_optical_permittivity": {"r²SCAN+rVV10": 5.17, "r²SCAN": 5.14, "PBEsol": 5.66, "LDA": 5.66, "HSE06": 4.71}, "e33_C_per_m2": {"r²SCAN+rVV10": -1.93, "r²SCAN": -2.18, "PBEsol": -1.78, "LDA": -1.88, "HSE06": -1.75}, "e31_C_per_m2": {"r²SCAN+rVV10": -2.56, "r²SCAN": -3.6, "PBEsol": -2.35, "LDA": -1.68, "HSE06": -2.95}, "e32_C_per_m2": {"r²SCAN+rVV10": -2.27, "r²SCAN": -2.69, "PBEsol": -2.1, "LDA": -1.87, "HSE06": -2.14}, "e15_C_per_m2": {"r²SCAN+rVV10": -0.34, "r²SCAN": -0.46, "PBEsol": -0.32, "LDA": -0.22, "HSE06": -0.47}, "e24_C_per_m2": {"r²SCAN+rVV10": 0.73, "r²SCAN": 0.67, "PBEsol": 0.76, "LDA": 0.76, "HSE06": 0.52}, "d33_pm_per_V": {"r²SCAN+rVV10": -2.8, "r²SCAN": -2.9, "PBEsol": -2.5, "LDA": -3.5, "HSE06": -2.1}, "d31_pm_per_V": {"r²SCAN+rVV10": -5.8, "r²SCAN": -12.1, "PBEsol": -5.3, "LDA": -2.3, "HSE06": -10.1}, "d32_pm_per_V": {"r²SCAN+rVV10": -3.4, "r²SCAN": -3.9, "PBEsol": -3.3, "LDA": -2.9, "HSE06": -2.5}, "d15_pm_per_V": {"r²SCAN+rVV10": -4.1, "r²SCAN": -6.7, "PBEsol": -4.2, "LDA": -2.5, "HSE06": -7.9}, "d24_pm_per_V": {"r²SCAN+rVV10": 9.0, "r²SCAN": 8.3, "PBEsol": 10.1, "LDA": 9.4, "HSE06": 6.6}, "d33f_pm_per_V": {"r²SCAN+rVV10": -5.37, "r²SCAN": -6.23, "PBEsol": -5.09, "LDA": -5.2, "HSE06": -4.77}, "C11_C22_C33_GPa": {"r²SCAN+rVV10": [329, 366, 360], "r²SCAN": [268, 354, 357], "PBEsol": [324, 355, 350], "LDA": [375, 377, 361], "HSE06": [259, 369, 369]}, "C23_C13_C12_GPa": {"r²SCAN+rVV10": [118, 93, 124], "r²SCAN": [109, 68, 92], "PBEsol": [118, 97, 126], "LDA": [128, 119, 153], "HSE06": [118, 67, 95]}, "C44_C55_C66_GPa": {"r²SCAN+rVV10": [82, 81, 112], "r²SCAN": [79, 70, 104], "PBEsol": [76, 76, 105], "LDA": [81, 87, 114], "HSE06": [79, 60, 96]}, "Hill_bulk_and_shear_moduli_GPa": {"r²SCAN+rVV10": [191, 101], "r²SCAN": [165, 95], "PBEsol": [190, 95], "LDA": [212, 102], "HSE06": [169, 91]}, "gap_eV": {"r²SCAN+rVV10": 2.11, "r²SCAN": 2.15, "PBEsol": 1.85, "LDA": 1.82, "HSE06": 3.42}, "lattice_constants_A": {"r²SCAN+rVV10": [5.269, 5.052, 5.078], "r²SCAN": [5.289, 5.064, 5.093], "PBEsol": [5.254, 5.042, 5.066], "LDA": [5.207, 5.007, 5.025], "HSE06": [5.299, 5.054, 5.085]}, "what_explains_them_in_r²SCAN+rVV10": {"volume_per_cation_site_A3": 33.79, "density_g_per_cm3": 6.023, "by_element": {"Zn": {"coordination": 5.4, "bond_A": 2.128, "bader_charge_e": 1.41, "mean_born_charge_e": 2.67, "shift_against_O_pm_per_MV_per_cm": 1.09, "shift_against_O_pm_per_percent_of_strain": -1.98}, "Zr": {"coordination": 6.7, "bond_A": 2.142, "bader_charge_e": 2.69, "mean_born_charge_e": 5.39, "shift_against_O_pm_per_MV_per_cm": 1.0, "shift_against_O_pm_per_percent_of_strain": -1.28}, "Mo": {"coordination": 5.9, "bond_A": 1.954, "bader_charge_e": 2.85, "mean_born_charge_e": 6.52, "shift_against_O_pm_per_MV_per_cm": 1.23, "shift_against_O_pm_per_percent_of_strain": -1.88}, "O": {"coordination": 3.3, "bond_A": 2.131, "bader_charge_e": -1.33, "mean_born_charge_e": -2.67}}, "largest_shear_stress_that_the_held_shape_leaves_GPa": 0.5, "anions'_mean_polar_shift_A": 0.279, "effective_polar_frequency_per_cm": 294, "ions'_part_of_the_permittivity_33": {"linear": 24.9, "between fields of ±1 MV/cm": 25.0}, "with_the_ions_clamped": {"e33_C_per_m2": 0.66, "C33_GPa": 423}, "ions'_part_of_e33_C_per_m2": {"linear": -2.59, "between strains of ±0.5%": -2.6}}}, "tetragonal (P4₂/nmc)": {"mean_static_permittivity": {"r²SCAN+rVV10": 44.9, "r²SCAN": 51.9, "PBEsol": 48.6, "LDA": 39.5, "HSE06": 50.3}, "static_permittivity's_principal_values": {"r²SCAN+rVV10": [19.4, 55.7, 59.7], "r²SCAN": [19.2, 62.7, 73.6], "PBEsol": [21.0, 60.6, 64.2], "LDA": [21.9, 46.9, 49.7], "HSE06": [19.6, 59.5, 71.9]}, "mean_optical_permittivity": {"r²SCAN+rVV10": 5.14, "r²SCAN": 5.11, "PBEsol": 5.63, "LDA": 5.66, "HSE06": 4.75}, "Hill_bulk_and_shear_moduli_GPa": {"r²SCAN+rVV10": [189, 64]}, "gap_eV": {"r²SCAN+rVV10": 2.55, "r²SCAN": 2.57, "PBEsol": 2.28, "LDA": 2.23, "HSE06": 3.84}, "lattice_constants_A": {"r²SCAN+rVV10": [5.203, 5.081, 5.081], "r²SCAN": [5.231, 5.092, 5.092], "PBEsol": [5.181, 5.069, 5.07], "LDA": [5.11, 5.03, 5.034], "HSE06": [5.21, 5.076, 5.075]}, "share_of_Hf_and_Zr_with_eight_bonds_of_those_that_vacancies_allow": {"r²SCAN+rVV10": 1.0, "r²SCAN": 1.0, "PBEsol": 1.0, "LDA": 1.0, "HSE06": 1.0}, "what_explains_them_in_r²SCAN+rVV10": {"volume_per_cation_site_A3": 33.58, "density_g_per_cm3": 6.06, "by_element": {"Zn": {"coordination": 4.6, "bond_A": 2.065, "bader_charge_e": 1.4, "mean_born_charge_e": 2.53, "shift_against_O_pm_per_MV_per_cm": 2.38}, "Zr": {"coordination": 6.6, "bond_A": 2.15, "bader_charge_e": 2.7, "mean_born_charge_e": 5.45, "shift_against_O_pm_per_MV_per_cm": 2.13}, "Mo": {"coordination": 4.0, "bond_A": 1.803, "bader_charge_e": 2.82, "mean_born_charge_e": 5.92, "shift_against_O_pm_per_MV_per_cm": 1.6}, "O": {"coordination": 3.2, "bond_A": 2.127, "bader_charge_e": -1.33, "mean_born_charge_e": -2.69}}, "largest_shear_stress_that_the_held_shape_leaves_GPa": 0.3, "anions'_mean_tetragonal_shift_along_a_b_c_A": [0.27, 0.03, 0.06], "effective_polar_frequency_per_cm": 218, "ions'_part_of_the_permittivity_33": {"linear": 52.2, "between fields of ±1 MV/cm": 52.3}}}, "monoclinic (P2₁/c)": {"mean_static_permittivity": {"r²SCAN+rVV10": 20.8, "r²SCAN": 21.1, "PBEsol": 21.7, "LDA": 20.6, "HSE06": 20.3}, "static_permittivity's_principal_values": {"r²SCAN+rVV10": [16.9, 21.9, 23.6], "r²SCAN": [17.3, 22.1, 23.9], "PBEsol": [17.8, 22.7, 24.7], "LDA": [16.8, 21.5, 23.4], "HSE06": [16.9, 21.1, 23.0]}, "mean_optical_permittivity": {"r²SCAN+rVV10": 5.01, "r²SCAN": 4.96, "PBEsol": 5.45, "LDA": 5.46, "HSE06": 4.58}, "Hill_bulk_and_shear_moduli_GPa": {"r²SCAN+rVV10": [159, 88]}, "gap_eV": {"r²SCAN+rVV10": 1.99, "r²SCAN": 2.01, "PBEsol": 1.73, "LDA": 1.68, "HSE06": 3.2}, "lattice_constants_A": {"r²SCAN+rVV10": [5.28, 5.116, 5.22], "r²SCAN": [5.328, 5.144, 5.211], "PBEsol": [5.288, 5.118, 5.199], "LDA": [5.229, 5.073, 5.169], "HSE06": [5.325, 5.142, 5.183]}, "what_explains_them_in_r²SCAN+rVV10": {"angles_deg": [90.0, 90.0, 99.0], "volume_per_cation_site_A3": 34.81, "density_g_per_cm3": 5.846, "by_element": {"Zn": {"coordination": 5.6, "bond_A": 2.131, "bader_charge_e": 1.42, "mean_born_charge_e": 2.66, "shift_against_O_pm_per_MV_per_cm": 0.95}, "Zr": {"coordination": 6.7, "bond_A": 2.139, "bader_charge_e": 2.68, "mean_born_charge_e": 5.33, "shift_against_O_pm_per_MV_per_cm": 0.59}, "Mo": {"coordination": 5.9, "bond_A": 1.956, "bader_charge_e": 2.84, "mean_born_charge_e": 6.42, "shift_against_O_pm_per_MV_per_cm": 0.62}, "O": {"coordination": 3.4, "bond_A": 2.13, "bader_charge_e": -1.32, "mean_born_charge_e": -2.64}}, "effective_polar_frequency_per_cm": 341, "ions'_part_of_the_permittivity_33": {"linear": 16.7, "between fields of ±1 MV/cm": 16.8}}}}, "changes": {"from": "ZrO2, stress-free", "the polar phase's mean static permittivity": {"r²SCAN+rVV10": 2.0, "r²SCAN": 3.1, "PBEsol": 2.0, "LDA": 1.6, "HSE06": 2.3, "methods_agree_on_the_sign": "yes"}, "the polar phase's e33, in C/m²": {"r²SCAN+rVV10": -0.27, "r²SCAN": -0.7, "PBEsol": -0.22, "LDA": -0.1, "HSE06": -0.34, "methods_agree_on_the_sign": "yes"}, "the polar phase's d33 with its plane clamped, in pm/V": {"r²SCAN+rVV10": -0.94, "r²SCAN": -2.33, "PBEsol": -0.8, "LDA": -0.44, "HSE06": -1.21, "methods_agree_on_the_sign": "yes"}, "the tetragonal phase's mean static permittivity": {"r²SCAN+rVV10": -3.8, "r²SCAN": -4.9, "PBEsol": -2.9, "LDA": -0.7, "HSE06": -2.0, "methods_agree_on_the_sign": "yes"}, "the monoclinic phase's mean static permittivity": {"r²SCAN+rVV10": 1.0, "r²SCAN": 1.0, "PBEsol": 1.1, "LDA": 1.1, "HSE06": 1.1, "methods_agree_on_the_sign": "yes"}}, "r²SCAN+rVV10_structure_of_the_polar_phase": {"cell_A": [[10.537, 0.0, 0.0], [0.0, 10.104, 0.0], [0.0, 0.0, 10.155]], "fractional_positions": {"Zn": "0.9867 0.0037 0.9912", "Zr": "0.9828 0.9904 0.5022; 0.0157 0.7624 0.7543; 0.0138 0.7632 0.2481; 0.9857 0.4913 0.9993; 0.9875 0.4912 0.4978; 0.0169 0.2531 0.7467; 0.0164 0.2530 0.2444; 0.7676 0.9876 0.7540; 0.7697 0.9931 0.2477; 0.7406 0.7632 0.0090; 0.7337 0.7602 0.4999; 0.7659 0.4919 0.2487; 0.7330 0.2526 0.0029; 0.7380 0.2565 0.4977; 0.4860 0.9896 0.9996; 0.4842 0.9944 0.5005; 0.5085 0.7597 0.7459; 0.5153 0.7597 0.2508; 0.4840 0.4917 0.0023; 0.4833 0.4949 0.4980; 0.5155 0.2566 0.7525; 0.5145 0.2592 0.2520; 0.2619 0.9900 0.7542; 0.2645 0.9899 0.2489; 0.2323 0.7603 0.0016; 0.2313 0.7581 0.4996; 0.2655 0.4897 0.7508; 0.2632 0.4916 0.2492; 0.2317 0.2543 0.0014; 0.2360 0.2573 0.4985", "Mo": "0.7682 0.4892 0.7502", "O": "0.8609 0.8406 0.8678; 0.8825 0.8532 0.6235; 0.8656 0.8574 0.3761; 0.8793 0.8513 0.1270; 0.9276 0.5789 0.8074; 0.8101 0.5844 0.5833; 0.9301 0.5935 0.3246; 0.8171 0.5882 0.0675; 0.8533 0.3622 0.8651; 0.8858 0.3581 0.6247; 0.8647 0.3574 0.3724; 0.8850 0.3558 0.1192; 0.9304 0.0906 0.8123; 0.8140 0.0888 0.5708; 0.9328 0.0922 0.3256; 0.8167 0.0920 0.0734; 0.6161 0.8794 0.8750; 0.6332 0.8944 0.6256; 0.6160 0.8931 0.3765; 0.6330 0.8968 0.1260; 0.6892 0.6342 0.8086; 0.5649 0.6622 0.5679; 0.6832 0.6588 0.3213; 0.5704 0.6585 0.0697; 0.6192 0.3973 0.8716; 0.6477 0.3989 0.6330; 0.6152 0.3946 0.3787; 0.6333 0.3926 0.1259; 0.6794 0.1539 0.8250; 0.5662 0.1659 0.5695; 0.6833 0.1609 0.3195; 0.5644 0.1605 0.0699; 0.3647 0.8544 0.8743; 0.3822 0.8570 0.6250; 0.3651 0.8560 0.3753; 0.3881 0.8553 0.1238; 0.4352 0.5914 0.8209; 0.3162 0.5926 0.5728; 0.4323 0.5910 0.3203; 0.3177 0.5905 0.0706; 0.3670 0.3556 0.8749; 0.3899 0.3590 0.6247; 0.3649 0.3580 0.3749; 0.3830 0.3549 0.1254; 0.4345 0.0873 0.8184; 0.3160 0.0901 0.5708; 0.4346 0.0907 0.3216; 0.3188 0.0869 0.0679; 0.1153 0.8948 0.8789; 0.1315 0.8927 0.6278; 0.1144 0.8949 0.3779; 0.1425 0.8822 0.1335; 0.1780 0.6552 0.8221; 0.0631 0.6596 0.5710; 0.1807 0.6571 0.3235; 0.0642 0.6566 0.0693; 0.1117 0.3905 0.8733; 0.1380 0.3937 0.6226; 0.1142 0.3918 0.3727; 0.1337 0.3959 0.1227; 0.1858 0.1616 0.8169; 0.0665 0.1603 0.5683; 0.1854 0.1595 0.3197; 0.0713 0.1584 0.0723"}}, "run_times": ["one phase's search with PET-MAD, and its r²SCAN+rVV10 relaxations in our DFT code, 6 runs (96 atoms): 199 to 483 s each on 8 vCPUs (AMD EPYC, Intel Xeon).", "r²SCAN+rVV10 relaxations and responses to fields and strains, for 3 phases, in our DFT code (96 atoms): 3,056 s on 16 vCPUs (Intel Xeon).", "the phases relaxed again in r²SCAN, in our DFT code, with steps from PET-MAD (96 atoms): 201 s on 8 vCPUs (AMD EPYC).", "r²SCAN relaxations and responses to fields and strains, for 3 phases, in our DFT code (96 atoms): 2,971 s on 16 vCPUs (Intel Xeon).", "the phases relaxed again in PBEsol, in our DFT code, with steps from PET-MAD (96 atoms): 303 s on 8 vCPUs (Intel Xeon).", "PBEsol relaxations and responses to fields and strains, for 3 phases, in our DFT code (96 atoms): 913 s on 16 vCPUs (AMD EPYC).", "the phases relaxed again in LDA, in our DFT code, with steps from PET-MAD (96 atoms): 270 s on 8 vCPUs (Intel Xeon).", "LDA relaxations and responses to fields and strains, for 3 phases, in our DFT code (96 atoms): 1,005 s on 16 vCPUs (Intel Xeon).", "HSE06 relaxations and responses to fields and strains, for 3 phases, in our DFT code (96 atoms): 16,689 s on 16 vCPUs (AMD EPYC)."]}